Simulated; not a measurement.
{"formula": "Ga5P3Te3", "space_group": "Pmm2", "property": "optical response and colour of a metal", "method": {"name": "r²SCAN+rVV10", "program": "dft", "known_error": "In our tests on 21 metals, its reflectance near 633 nm missed the measured one by 4 percentage points in the median, but by 19 to 28 in copper, TiN and AuAl₂, and in an earlier test by 38 in VN."}, "notes": ["The spectrum is that of independent particles, without local fields or spin–orbit coupling. The free electrons' damping isn't calculated, but taken as 0.1 eV. The transitions between bands are smeared by 0.1 eV, and their lifetimes, which would smooth peaks and dips, are left out.", "A reflectance is a flat surface's at normal incidence, and the colour is that of its mirror reflection in daylight. They and ε are means over polarisations. The film is free-standing and has that mean ε, and the sunlight is AM1.5G. The sphere is far smaller than the wavelength, and a value for a range is a mean over photon energy."], "caution": "Some of these results are doubtful; see the notes after them.", "structure": {"cell": {"a": 3.973, "b": 12.002, "c": 5.649}, "sites": [["Ga", "1a", 0, 0, 0], ["Ga", "2g", 0, 0.324, 0.0392], ["Ga", "2h", 0.5, 0.1524, 0.4984], ["P", "1c", 0.5, 0, 0.7608], ["P", "2g", 0, 0.1561, 0.2604], ["Te", "1b", 0, 0.5, 0.2984], ["Te", "2h", 0.5, 0.3396, 0.7377]], "relaxed_in": "r²SCAN+rVV10", "starting_structure": "a calculated one, made by putting other elements into a structure from the Materials Project or the Crystallography Open Database and relaxing it with the learned potential PET-OMat"}, "values": {"unscreened_plasma_energy_of_free_electrons_eV": null, "polarisation_of_plasmon_and_onset": "none, as they are those of the mean ε", "lowest_plasmon_eV": null, "interband_onset_eV": 1.64, "reflectance_percent": {"450 nm": 40, "550 nm": 37, "633 nm": 35, "650 nm": 35}, "permittivity_at_633_nm": {"ε1": 15, "ε2": 2.1}, "interband_ε2": {"0.5 eV": 0.37, "0.75 eV": 0.36, "1 eV": 0.65, "1.25 eV": 0.62, "1.5 eV": 0.63, "2 eV": 2.5, "3 eV": 9.8, "5 eV": 15}, "colour_CIELAB": {"L*": 67, "a*": 0, "b*": -3, "C*": 3}, "sunlight_absorbed_by_an_opaque_piece_percent": 66, "daylight_through_a_10_nm_film_percent": 47, "width_of_hyperbolic_range_eV": 0.0, "absorption_of_a_small_sphere_in_water_um2_per_um3": {"400 to 700 nm": 4.1, "700 to 1350 nm": 0.43}, "mean_interband_ε2_from_800_to_2500_nm": 0.52}, "ground_state": {"method": "r²SCAN+rVV10", "program": "dft", "energy_above_hull_meV_per_atom": 39, "magnetic_order": "none"}, "notes_on_the_results": {"notes": ["In this method it is a semimetal, whose few free carriers depend on how the Fermi level is smeared. Their plasma energy comes out about 0.3 eV (0.4 along a, 0.2 along b and 0.3 along c), which is too rough to count as a value, and the plasmon gets none either.", "Up to 8 eV, the mean ε₂ of the transitions between bands has a local peak of 20 at 4.6 eV. It first reaches 1 at 1.64 eV.", "At 633 nm, depending on the polarisation, it reflects 33% along a, 35% along b and 37% along c, a contrast of 4 points.", "The absorption of a small sphere of it in water has no strong, clear peak between 0.5 and 5 eV, but rises to 35 μm² per μm³ by 5 eV. The sphere's plasmon needs ε₁ near −3.5 and a small ε₂.", "From 4.67 eV to 4.78 eV, ε₁ is negative for one polarisation and positive for another. But to count as hyperbolic it has to be larger in size than ε₂ in both, and no such range is 0.05 eV wide. Within that stretch it comes nearest at 4.76 eV, where ε is 0.09 + 19i along a, −0.54 + 17i along b and 0.62 + 19i along c.", "The remaining notes are on the crystal's structure and ground state.", "The ground state's bands, in r²SCAN+rVV10, touch or overlap only slightly, and that functional can close a real gap."]}, "run_times": {"this_property": ["r²SCAN+rVV10 single point with independent-particle optics (11 atoms, 216 k-points, 75 empty bands): 50 min on 4 vCPUs (AMD EPYC)."]}}